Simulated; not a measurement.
{"formula": "AlP", "space_group": "F-43m", "property": "sound speeds, the Debye temperature, and rough estimates of the thermal conductivity", "method": {"name": "Christoffel's equation for sound, starting from the crystal as relaxed in LAK", "program": "VASP 6.6.1", "run_in": "LAK", "by_quantity": ["Debye temperature, longitudinal speed of sound, transverse speed of sound: LAK, from the elastic constants"], "in_general": "The elastic constants, from strained cells in the ground state's own method, give the speeds and the Debye temperature. Cahill's model gives the conductivity of a glass, and Slack's formula a rough one for the crystal, with no scattering calculated and the anharmonicity guessed from Poisson's ratio. In our test on 51 measured crystals, with r²SCAN's elastic constants, Slack's was typically off by a factor of 2.6, either way. The ground state's own program gives the stresses. Our own scripts fit the elastic constants to them, and apply the published formulas."}, "values": {"longitudinal_sound_speed_of_a_polycrystal_in_km/s": 8.46, "shear_sound_speed_of_a_polycrystal_in_km/s": 4.94, "Debye_mean_of_the_sound_speeds_in_km/s": 5.44, "highest_sound_speed_in_any_direction_in_km/s": 8.98, "lowest_sound_speed_in_any_direction_in_km/s": 4.11, "acoustic_impedance_of_a_polycrystal_in_MRayl": 19.6, "Debye_temperature_from_the_elastic_constants_in_K": 589, "least_lattice_thermal_conductivity_at_300_K_by_Cahill's_model_in_W/(m_K)": 1.08, "lattice_thermal_conductivity_at_300_K_by_Slack's_formula_in_W/(m_K)": 51.8}, "structure": {"cell": {"a": 5.499}, "sites": [["Al", "4a", 0, 0, 0], ["P", "4c", 0.25, 0.25, 0.25]], "relaxed_in": "LAK", "starting_structure": "a measured one from the Crystallography Open Database"}, "notes_on_the_results": {"notes": ["Sound, from the elastic constants by VASP's LAK: in a polycrystal 8.46 km/s lengthwise and 4.94 in shear, from a bulk modulus of 90.3 GPa, a shear modulus of 56.6 GPa and a density of 2.31 g/cm³. Its acoustic impedance is 19.6 MRayl.", "The three waves' speeds in km/s are 7.85, 5.59 and 5.59 along a. Over all directions they range from 4.11 to 8.98.", "Debye temperature: 589 K, from a mean speed of 5.44 km/s, which is over the single crystal's directions and weights the slowest waves most.", "Cahill's model gives 1.08 W/(m K) at 300 K for the conductivity that its lattice would have as a glass, which is roughly the least that it could have.", "Slack's formula gives 52 W/(m K) at 300 K, for 2 atoms in the primitive cell and a Grüneisen parameter of 1.46, which is only guessed from Poisson's ratio, 0.24. No scattering of phonons was calculated."]}, "run_times": {"this_calculation": ["The learned potential PET-OMat, finite-difference Hessian to precondition DFT's relaxation, 2 runs (2 atoms): 7 to 9 s each on 4 vCPUs.", "VASP, LAK relaxation in a fixed cell for the elastic constants, 2 runs (2 atoms, 432 k-points, 3 steps): 58 to 64 s each on 4 vCPUs (Intel Xeon).", "Together these used 9.2 vCPU-minutes."]}}